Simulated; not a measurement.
{"formula": "SrF2", "space_group": "Fm-3m", "property": "infrared spectrum", "method": {"name": "r²SCAN, from the harmonic vibrations at Γ and the Born charges", "program": "dft", "known_error": "In our tests of r²SCAN on 200 measured infrared and Raman lines of 41 crystals, half of the frequencies were within 1.6% and nine in ten within 7%, soft ones worst, but no intensity was compared with a measurement."}, "notes": ["By symmetry, the optical modes are T2g, seen in Raman spectra alone; and T1u, seen in infrared spectra alone.", "The lines are at their harmonic, transverse frequencies. Stability away from Γ wasn't calculated. Intensities are areas, averaged over directions and for a mole of the formula as it's written. A relative one has the largest as 100, and is null where symmetry forbids the line. Only the main shares of the kinetic energy are given.", "The remaining notes are on the crystal's structure and ground state.", "The gap of a halide in r²SCAN is typically 25 to 35% too narrow, by our tests."], "structure": {"cell": {"a": 5.791}, "sites": [["Sr", "4a", 0, 0, 0], ["F", "8c", 0.25, 0.25, 0.25]], "relaxed_in": "r²SCAN", "starting_structure": "a measured one from the Crystallography Open Database"}, "values": {"infrared_active_lines": 1, "strongest_line_cm-1": 221, "its_intensity_km_per_mol": 632, "total_intensity_km_per_mol": 632, "highest_polar_longitudinal_frequency_cm-1": 388, "lines": [{"frequency_cm-1": 221, "symmetry": "T1u", "relative_intensity": 100, "raman_active": false, "kinetic_energy": "F 70%, Sr 30%"}, {"frequency_cm-1": 288, "symmetry": "T2g", "relative_intensity": null, "raman_active": true, "kinetic_energy": "F 100%"}]}, "measured": ["Measured: zone-centre LO phonon 389 cm⁻¹.", "Measured: zone-centre LO phonon 383 cm⁻¹ (300 K)."], "ground_state": {"method": "r²SCAN", "program": "dft", "energy_above_hull_meV_per_atom": 0, "magnetic_order": "none"}, "notes_on_the_results": {"notes": ["The Born charges, as means over directions and each element's atoms, are 2.39 for Sr and −1.20 for F. A flat surface's strongest phonon polariton, at which the permittivity is −1, lies at 344 cm⁻¹."]}, "run_times": {"this_property": ["r²SCAN DFPT Γ-point phonons, permittivity and Born charges with their ground state (3 atoms, 6×6×6 k-mesh): 10 s on 4 vCPUs (Intel Xeon)."]}}